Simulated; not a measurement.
{"formula": "RbAg2BrCl2", "space_group": "P2_1/m", "property": "electric field gradients and quadrupole couplings", "method": {"name": "r²SCAN+rVV10", "program": "dft", "known_error": "In our tests on 74 crystals, 83 quadrupole couplings of various elements lay typically 10% from the measured ones, and within 25% four times in five, though small ones can be far off."}, "notes": ["The gradients are for atoms at rest. Vzz is the tensor's principal value of largest size. A coupling is the size of eQVzz/h, for the isotope's tabulated quadrupole moment Q (Stone, IAEA, INDC(NDS)-0833, 2021). A site's number counts its element's sites in the structure's order.", "The remaining notes are on the crystal's structure and ground state.", "r²SCAN+rVV10 puts Cu's and Ag's filled d levels too high, so such a compound's gap is typically 1 to 2 eV too narrow, and can close."], "caution": "Some of these results are doubtful; see the notes after them.", "structure": {"cell": {"a": 7.577, "b": 5.715, "c": 8.051, "beta": 108.66}, "sites": [["Rb", "2e", 0.1525, 0.25, 0.3248], ["Ag", "4f", 0.3978, 0.0017, 0.8155], ["Br", "2e", 0.7268, 0.25, 0.9354], ["Cl", "2e", 0.0952, 0.25, 0.7142], ["Cl", "2e", 0.6105, 0.25, 0.4467]], "relaxed_in": "r²SCAN+rVV10", "starting_structure": "a calculated one from the Alexandria database"}, "values": {"sites": {"Rb": {"Vzz_1e21_V_per_m2": 1.7, "asymmetry": 0.3, "isotope": "87Rb", "quadrupole_coupling_size_MHz": 5.5, "highest_NQR_line_MHz": 2.79}, "Ag": {"Vzz_1e21_V_per_m2": 4.88, "asymmetry": 0.83}, "Br": {"Vzz_1e21_V_per_m2": 16.5, "asymmetry": 0.36, "isotope": "79Br", "quadrupole_coupling_size_MHz": 123, "highest_NQR_line_MHz": 62.8}, "Cl1": {"Vzz_1e21_V_per_m2": 7.89, "asymmetry": 0.71, "Vzz_axis": "at 33° to its shortest bond (to Ag)", "isotope": "35Cl", "quadrupole_coupling_size_MHz": 15.6, "highest_NQR_line_MHz": 8.42}, "Cl2": {"Vzz_1e21_V_per_m2": 9.5, "asymmetry": 0.7, "Vzz_axis": "at 35° to its shortest bond (to Ag)", "isotope": "35Cl", "quadrupole_coupling_size_MHz": 18.8, "highest_NQR_line_MHz": 10.1}}}, "ground_state": {"method": "r²SCAN+rVV10", "program": "dft", "energy_above_hull_meV_per_atom": 46, "magnetic_order": "none"}, "notes_on_the_results": {"notes": ["By Löwdin's projections, Cl1's p orbital along the axis of Vzz holds 1.82 electrons, and the two across it 1.93 each on average; Cl2's p orbital along the axis of Vzz holds 1.80 electrons, and the two across it 1.92 each on average. These counts move charge from anions to cations, so they compare only between sites with like neighbours, and to about 0.03 electron. In our tests an imbalance of under 0.2 electron followed the gradient poorly.", "Where the asymmetry is near 1, Vzz's sign and axis say little."]}, "run_times": {"this_property": ["r²SCAN+rVV10 single point with electric field gradients (12 atoms, 120 k-points): 9 s on 16 vCPUs (Intel Xeon).", "r²SCAN+rVV10 single point (12 atoms, 120 k-points): 14 s on 16 vCPUs (Intel Xeon).", "Together these used 6.1 vCPU-minutes."]}}